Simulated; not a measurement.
{"formula": "Mn3ZnC2", "space_group": "P6_3/mmc", "property": "magnetocrystalline anisotropy and orbital moments", "method": {"name": "r²SCAN with spin–orbit coupling, in the projected form, by second variation, summed by tetrahedra", "program": "dft", "known_error": "On 20 ferromagnetic metals in our tests, given their measured structures and orders, it had the measured easy direction for 16 and the anisotropy constant within a factor of two for 10, but another order can reverse its sign. r²SCAN has no unique form for spins that can tilt. On 60 random magnets with small cells, in the DFT code but with smearing, older PAW data and coarser k-meshes, the spin–orbit part in its multicollinear form, which we trust less, differed from the projected form's by a median of 21%, and had the other sign for 6. In the projected form, second variation came within 10% of self-consistent runs for 56 of the 58 of those that had both."}, "notes": ["The anisotropy field is 2K/M, the magnetic hardness is √(K/μ₀M²), and the bound on the energy product is for a coercivity as large as that field.", "The anisotropy is for 0 K, and includes the dipolar energy. We haven't tested the orbital moments against measurements.", "An element's sites are numbered as they come in the structure.", "The remaining notes are on the crystal's structure and ground state.", "r²SCAN can give a metal moments that are too large, or that the real one lacks, and can choose the wrong order."], "caution": "The crystal's structure or ground state is in some doubt; see the notes after the results.", "values": {"anisotropy_constant_MJ_per_m3": 0.46, "anisotropy_energy_meV_per_magnetic_atom": 0.06, "easy_axis": "c", "direction_is_clear_of_the_k_point_error": true, "anisotropy_field_T": 0.87, "magnetic_hardness_parameter": 0.57, "bound_on_the_energy_product_kJ_per_m3": 355, "spin_magnetisation_T": 1.34, "orbital_moments_μB": {"spins along c": {"Mn1": 0.02, "Mn2": 0.02}, "spins along a": {"Mn1": 0.013, "Mn2": 0.019}}}, "structure": {"cell": {"a": 2.892, "c": 17.348}, "sites": [["Mn", "2a", 0, 0, 0], ["Mn", "4f", "1/3", "2/3", 0.1287], ["Zn", "2b", 0, 0, 0.25], ["C", "4f", "1/3", "2/3", 0.5724]], "relaxed_in": "r²SCAN", "starting_structure": "a calculated one from the Open Quantum Materials Database"}, "ground_state": {"method": "r²SCAN", "program": "dft", "energy_above_hull_meV_per_atom": 73, "magnetic_order": "ferromagnetic", "kind_of_order_is_decided_in_this_method": false}, "notes_on_the_results": {"notes": ["Spin–orbit coupling is added to the collinear state by second variation. In r²SCAN the spin moments within atomic spheres are Mn1 2.62, Mn2 2.27, Zn −0.10, C −0.21 μB.", "The easy axis is c. Spins at right angles to it, along a, cost 0.060 meV per magnetic atom more, so K = 0.46 MJ/m³, to within about 0.02 from the k-points and how they are summed.", "In meV per magnetic atom, the energy along a less that along c is made of +0.087 from spin–orbit coupling in second variation with smearing, −0.004 from removing the smearing and −0.022 from the dipolar fields between the atoms (without a sample's shape). Half the change in each element's spin–orbit energy is Mn +0.083, Zn +0.003, C +0.000. That splits what two elements cause together equally between them, and would add up to the first part if second order were exact.", "Orbital moments are means over a site's atoms, projected on orthogonalised (Löwdin) atomic orbitals, in second variation, and positive where parallel to the atom's spin.", "The dipolar part is summed over the spin density of the run without spin–orbit coupling. It leaves out each atom's field on itself, taking an atom to be all the points that lie nearest to it. With touching spheres as the atoms, it would be −0.019 meV per magnetic atom, in place of −0.022.", "In its projected form, r²SCAN sees the spin density only along the direction that is being tested, so a tilt of the spins away from that direction has no exchange field.", "The finest k-mesh has 4,056 points. The directions' energies are summed on it by tetrahedra, which have no smearing but converge more slowly with the k-mesh. The density, the spin and orbital moments and the elements' shares have a Gaussian smearing of 0.1 eV. The PAW data and the cutoff, of 528 eV, are the defaults of the DFT code.", "The remaining notes are on the crystal's structure and ground state.", "The magnetic order is undecided, since the lowest states are too close to rank with confidence."]}, "run_times": {"this_property": ["r²SCAN single point (12 atoms, 507 k-points, spin-polarised): 35 s on 4 vCPUs (Intel Xeon).", "NumPy and SciPy, dipolar sum over the spin density: 11 s on 4 vCPUs (Intel Xeon).", "r²SCAN single point with force-theorem magnetic anisotropy, continued from the converged state (12 atoms, 507 k-points, 4,056-point k-mesh for the non-self-consistent bands, spin-polarised): 6.2 min on 4 vCPUs (Intel Xeon).", "Together these used 28 vCPU-minutes."]}}